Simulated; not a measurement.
{"formula": "CaCo2P2", "space_group": "I4/mmm", "property": "Bader charges", "method": {"name": "r²SCAN, with Bader's analysis of the density", "program": "our DFT code", "known_error": "In our tests on over 100 crystals, our DFT code's and VASP's mean charges of an element differed by 0.01 e in the median, and by about 0.3 e at most, in perchlorates, where our DFT code's match a calculation with all the electrons."}, "notes": ["A Bader charge is not an oxidation state: in a salt it's usually smaller, and in an alloy it also counts how the atoms share the space.", "Our own script averages the atoms' charges, and gives any maximum of the density on a bond between two like atoms of a non-metal or metalloid to those atoms.", "Electrons between the atoms, as in an electride, count as an atom's unless the density has a maximum there.", "The remaining notes are on the crystal's structure and ground state.", "r²SCAN can give a metal moments that are too large, or that the real one lacks, and can choose the wrong order."], "structure": {"cell": {"a": 3.84, "c": 9.528}, "sites": [["Ca", "2a", 0, 0, 0], ["Co", "4d", 0, 0.5, 0.25], ["P", "4e", 0, 0, 0.366]], "relaxed_in": "r²SCAN", "starting_structure": "a calculated one from the Materials Project"}, "values": {"mean_charges_e": {"Ca": 1.38, "Co": 0.06, "P": -0.75}, "mean_basin_volumes_Å3": {"Ca": 12.0, "Co": 11.7, "P": 17.4}}, "ground_state": {"method": "r²SCAN", "program": "our DFT code", "energy_above_hull_meV_per_atom": 0, "magnetic_order": "ferromagnetic"}, "run_times": {"this_property": ["Our DFT code, r²SCAN single point with Bader charges (5 atoms, 1,568 k-points, spin-polarised): 29 s on 4 vCPUs (AMD EPYC)."]}}